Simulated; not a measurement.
{"formula": "Sn4As3", "space_group": "R-3m", "property": "the optical frequencies, with the atoms that move in each", "method": {"name": "lattice dynamics at Γ, starting from the crystal as relaxed in PBEsol", "program": "our DFT code", "run_in": "PBEsol", "as_run": ["Our DFT code calculated the vibrations at Γ by perturbation theory in PBEsol, for the relaxed crystal."], "in_general": "The harmonic frequencies at the zone centre of the primitive cell are calculated in the ground state's own method and magnetic order, for a metal or an insulator. They leave out the longitudinal shift, anharmonicity and the rest of the zone, so they can't show that a crystal is stable. Against 15 or more crystals' measurements, r²SCAN's and HSE06's highest frequency was typically 2 or 3% off, more if soft. Our DFT code gives the force constants, or VASP the forces on displaced atoms, from which our own scripts take them. The scripts impose the crystal's symmetry and the acoustic sum rule, and find the modes."}, "notes": ["Our DFT code calculated the vibrations at Γ by perturbation theory in PBEsol, for the relaxed crystal."], "structure": {"cell": {"a": 4.083, "c": 35.86}, "sites": [["Sn", "6c", 0, 0, 0.1359], ["Sn", "6c", 0, 0, 0.2887], ["As", "3a", 0, 0, 0], ["As", "6c", 0, 0, 0.4292]], "relaxed_in": "PBEsol", "starting_structure": "a calculated one from the Materials Project"}, "values": {"lowest_optical_vibration_at_Γ_in_cm⁻¹": 54, "highest_vibration_at_Γ_without_the_longitudinal_shift_in_cm⁻¹": 165}, "notes_on_the_results": {"notes": ["Optical vibrations at Γ in cm⁻¹, each with the element that has the largest share of its kinetic energy: 54 (×2, 80% Sn), 57 (×2, 74% Sn), 79 (73% Sn), 83 (65% Sn), 89 (×2, 93% Sn), 115 (73% As), 116 (×2, 74% As), 133 (78% Sn), 139 (×2, 66% As), 153 (×2, 73% As), 155 (57% Sn), 165 (68% As).", "Each element's frequency in cm⁻¹, if one of its atoms moved in every primitive cell, all in step, with the other atoms held, as a root mean square over sites and directions: Sn 94 and As 120. The root mean square of all the frequencies at Γ, with the three acoustic ones as zero, is 106 cm⁻¹."]}, "run_times": {"this_calculation": ["Our DFT code, PBEsol DFPT Γ-point phonons with their ground state (7 atoms, 675 k-points): 5.5 min on 16 vCPUs (Intel Xeon)."]}}